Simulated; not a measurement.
{"formula": "CH8BLiN2O", "space_group": "C2/c", "property": "orbital make-up of the electronic states", "method": {"name": "r²SCAN+rVV10, with Löwdin's projections of the states", "program": "our DFT code", "known_error": "In our tests on 61 crystals, our DFT code and VASP agreed within 0.05 eV on a centre and 1 point on a share nine times in ten, but another choice of orbitals often changes a share by 10 to 60% of itself, and typically moves a centre by 0.1 eV, or by 0.3 for an early metal's d and 0.7 for a metal's p."}, "notes": ["Our DFT code projects the states on free atoms' orbitals, made orthogonal by Löwdin's method, and our own script averages over energy, so counts and shares are approximate.", "A shell's centre is the mean energy of the middle 80% of its filled states, over all its element's atoms, and its marks are the means around their 10% and 90% points. Its count includes its share of the bonds, so a formally empty shell has one too.", "What a shell has below the lowest energy that is counted, as in the 2s bands of N, O and F, is left out, so its count can be short.", "Energies are from the valence-band top, and states are counted down to −12 eV. A shell may have gaps between its marks, so its centre is a mean and needn't be a level. Weight in a distant band can pull a mark far out, and the centre too.", "The shares of the highest filled and the lowest empty state are means over any states that are degenerate with them. Those within 0.3 eV can differ, since a flatter band nearby can outweigh that state.", "The rest of the states lies in shells that aren't named, such as most elements' outer s, or in no orbital, as between the atoms. Most metals' empty p shells aren't projected on, so their neighbours' counts and shares take in part of that weight.", "The remaining notes are on the crystal's structure and ground state.", "The gap in r²SCAN+rVV10 is typically 20 to 30% too narrow, by our tests."], "structure": {"cell": {"a": 14.417, "b": 5.739, "c": 13.198, "beta": 119.12}, "sites": [["Li", "4e", 0, 0.2176, 0.25], ["Li", "4e", 0, 0.7491, 0.25], ["B", "8f", 0.1364, 0.4756, 0.3779], ["C", "8f", 0.103, -0.0057, 0.6343], ["O", "8f", 0.0437, 0.0145, 0.6788], ["N", "8f", 0.1204, 0.1746, 0.5811], ["N", "8f", 0.1501, 0.2111, 0.1377], ["H", "8f", 0.0512, 0.5007, 0.3769], ["H", "8f", 0.0727, 0.3147, 0.5618], ["H", "8f", 0.1362, 0.4131, 0.7985], ["H", "8f", 0.1491, 0.2697, 0.3648], ["H", "8f", 0.1585, 0.3235, 0.2005], ["H", "8f", 0.1647, 0.1592, 0.5412], ["H", "8f", 0.2083, 0.4592, 0.9704], ["H", "8f", 0.2054, 0.2177, 0.1115]], "relaxed_in": "r²SCAN+rVV10", "starting_structure": "a calculated one from the Materials Cloud three-dimensional crystals database, as copied in the data set Massive Atomic Diversity"}, "values": {"filled_shells": {"B 2p": {"electrons_per_atom": 2.9, "centre_eV": -1.09, "lower_mark_eV": -1.8, "upper_mark_eV": -0.4}, "C 2p": {"electrons_per_atom": 1.6, "centre_eV": -5.69, "lower_mark_eV": -8.0, "upper_mark_eV": -4.3}, "O 2p": {"electrons_per_atom": 4.8, "centre_eV": -2.54, "lower_mark_eV": -6.5, "upper_mark_eV": -0.5}, "N 2p": {"electrons_per_atom": 4.2, "centre_eV": -4.63, "lower_mark_eV": -8.9, "upper_mark_eV": -0.2}, "H 1s": {"electrons_per_atom": 0.8, "centre_eV": -3.82, "lower_mark_eV": -8.2, "upper_mark_eV": -0.6}}, "shares_within_0.3_eV_of_the_valence_band_top_percent": {"N 2p": 73, "B 2p": 9, "H 1s": 9, "O 2p": 8, "the rest": 2}, "shares_within_0.3_eV_of_the_conduction_band_bottom_percent": {"C 2p": 30, "N 2p": 16, "H 1s": 15, "O 2p": 9, "B 2p": 3, "the rest": 28}, "shares_of_the_highest_filled_state_percent": {"N 2p": 79, "H 1s": 7, "B 2p": 7, "O 2p": 4, "the rest": 2}, "shares_of_the_lowest_empty_state_percent": {"C 2p": 28, "H 1s": 15, "N 2p": 15, "O 2p": 8, "B 2p": 5, "the rest": 29}}, "ground_state": {"method": "r²SCAN+rVV10", "program": "our DFT code", "energy_above_hull_meV_per_atom": 270, "magnetic_order": "none"}, "run_times": {"this_property": ["Our DFT code, r²SCAN+rVV10 single point with density of states (56 atoms, 5×5×5 k-mesh, 11×11×11 k-mesh for the density of states): 2.3 min on 16 vCPUs (AMD EPYC)."]}}